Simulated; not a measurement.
{"film": "amorphous InGaZnO₄", "defect": "one H in an oxygen vacancy", "method": "Plane-wave PAW DFT in VASP 6.6.1, with the potentials In_d, Ga_d_GW, Zn, O and H, at 450 eV, in a periodic amorphous cell of about 72 metal atoms, made self-consistent at the one k-point (¼, ¼, ¼). Each run begins with a rough one in PBEsol, which in a charged cell gives a BRMIX warning, as it starts from neutral atoms. Every run is a single point at a structure that r²SCAN relaxed in our DFT code, in a cell that a learned potential had quenched. A defect's structure is a minimum from a search about one site. It needn't be the lowest there, nor its charge the stable one. The cell has one defect for about 100 O, and a uniform background cancels any charge. Its O are matched to the perfect film's by the least movement, which also names any vacant site, and a distance from the defect is from the nearest of that site and its H. r²SCAN and LAK are meta-GGAs, and HSE06 is a screened hybrid. A shift is a core electron's binding energy, as XPS sees it, less its element's mean in the perfect cell. An initial-state shift has no hole, and is that of the depth of r²SCAN's 1s level, for the metals too. A shift with the hole comes from the cost in total energy of taking an electron from one atom's O 1s, In 3d, Ga 2p or Zn 2p shell and out of the cell, while the valence electrons relax, without spin, and the atoms and the other core electrons are held. That cost less the 1s level's depth is set against its mean over eight O, or two atoms of that metal, drawn at random from the perfect cell, and the difference is added to the initial-state shift. A defect's cell is aligned with the perfect one on the levels of the half of the atoms that lie furthest from the defect. The atoms described are any hydroxyl's O, the nearest metal to any H on metal and, where electrons are trapped, the nearby metal or pair of metals whose spheres gain most s electrons in r²SCAN. Beside an H, those must also match the metals that hold the electrons in our DFT code. If that leaves no O or no metal, the most changed one is added, which is that within 4 Å whose 1s level the defect moves most, up or down. In, Ga and Zn count as bonded to O within 2.65, 2.35 and 2.5 Å, and to H within 2.45, 2.2 and 2.25, and H to O within 1.3.", "film's_making": "The film is modelled by 8 cubic, periodic and stoichiometric cells of 168 atoms, with no surface and no hydrogen of their own. A learned potential cooled each from a melt, at 10 K/ps from 1,900 to 700 K, at no pressure. r²SCAN relaxed the cells to zero pressure, though a cube keeps a shear stress of about 1 GPa, and aged them: it put a vacancy (neutral, and +2) or a proton at each O, or a hydride beside each metal atom, relaxed, undid that and relaxed again, and kept any form that was over 0.04 eV lower with no O–O or metal–metal bond. A wider search can still find lower ones. A sputtered or ALD film isn't made so, and its structure may differ.", "known_errors": "An initial-state shift can have the wrong sign beside a defect: in our first 450 or so defects, r²SCAN's hole added 0.4 to 1.0 eV at a hydroxyl, and took 0.3 to 1.0 eV from a metal with trapped electrons, 0.2 ± 0.1 from a hydride's metal and 0.1 ± 0.2 from an O beside a vacancy. Beside a charged defect that was alone, with no free carriers, the shifts would be roughly 0.2 eV higher for each positive charge and lower for each negative one, which can be 100% of them, and that isn't added. The few drawn atoms leave the zero of the shifts with a hole unsure by about 0.04 eV, or 8% of a shift of 0.5 eV. In five defects' cells, a cutoff of 600 eV or four k-points moved r²SCAN's shifts by at most 0.01 eV, or 2% of their mean size. Between gases, such shifts were within about 5% of those of PySCF with all electrons, though each metal had only two or three gases. No larger cell was tried, and no second code has repeated a film.", "lab_check": "Against hydroxyls' measured O 1s shifts in eight crystalline hydroxides and oxyhydroxides, r²SCAN's were 14% (0.16 eV) off on average, mostly too small, which passes our bar of 25%. LAK's and HSE06's were 12% off. In amorphous InGaZnO₄, ZnGa₂O₄ and ZnAl₂O₄, seven separations of O 1s from a metal's line, less the same in that metal's own oxide, were 92% (0.23 eV) off in r²SCAN, which misses that bar, though the sources themselves scatter by 0.1 to 0.3 eV. The shifts of metal–metal bonds in GaSe and InSe had the right sign and were 33% too small, but are too few for a test. No shift at a vacancy or a hydride was checked.", "series": "XPS shifts: single H atoms in oxygen vacancies in amorphous InGaZnO₄", "cell": {"name": "cell 5, site 159", "atoms_with_no_defect": "In24 Ga24 Zn24 O96", "side_Å": 12.84, "film's_density_g/cm³": 5.84}, "charge": "+1", "hydrogen_is": "H on metal", "metals_about_the_vacant_site_in_the_perfect_film": "Ga2Zn", "atoms_within_4_Å_of_the_defect_or_described_below,_by_their_numbers_in_this_cell,_xyz_in_Å": "the vacant site: 0.18 0.21 -0.13; H 167: 0.00 0.00 0.00; Ga 46: 0.74 -0.69 1.29; Zn 48: -1.79 0.30 -0.35; O 111: 2.48 -0.87 -0.66; O 151: -0.43 -0.45 2.71; O 158: -2.37 -1.48 0.00; Ga 38: 2.62 0.83 -1.46; O 97: 2.34 0.06 1.84; O 130: -2.13 1.99 0.47; O 160: 0.90 -2.53 1.25; O 100: 0.32 3.38 -0.57; O 95: 2.77 2.11 -0.16; O 101: 1.64 0.77 -2.94; Zn 55: -0.49 3.09 1.14; In 3: 1.55 -2.44 -1.64; O 145: -0.34 -3.23 -1.38; In 18: -1.00 -3.42 0.60; O 128: -2.95 0.83 -1.96; Ga 30: 2.87 1.85 1.72; O 157: -1.73 -1.59 -3.03; Ga 43: -2.61 -2.39 -1.61; O 119: 1.60 3.25 1.88; O 88: -1.00 2.37 3.04", "atoms": [{"line": "O 1s of atom 128", "is": "the most changed O within 4 Å", "neighbours_(and_how_many_O_each_metal_has)": "Ga at 1.89 Å (4 O), Zn at 2.05 Å (3 O), In at 2.18 Å (6 O), Zn at 2.23 Å (4 O)", "from_the_defect_Å": 3.64, "in_the_perfect_film": "Ga at 1.84 Å (4 O), Zn at 1.97 Å (4 O), In at 2.13 Å (6 O)", "moved_from_there_Å": 0.25, "initial-state_shift_in_r²SCAN_eV": 0.53, "of_which_the_change_from_the_perfect_film_eV": 0.6, "shift_with_the_hole_eV": {"r²SCAN": 0.35, "LAK": 0.35, "HSE06": 0.36}}, {"line": "Ga 2p of atom 46", "is": "the nearest metal to an H on metal", "neighbours": "O at 1.85, 1.85 and 1.86 Å; H at 1.63 Å; nearest metal Zn at 3.17 Å", "from_the_defect_Å": 1.63, "in_the_perfect_film": "O at 1.83, 1.85, 1.86 and 1.86 Å; nearest metal Ga at 3.02 Å", "moved_from_there_Å": 0.07, "initial-state_shift_in_r²SCAN_eV": 0.55, "of_which_the_change_from_the_perfect_film_eV": 0.24, "shift_with_the_hole_eV": {"r²SCAN": 0.42, "LAK": 0.41, "HSE06": 0.43}}], "other_atoms_within_4_Å": {"columns": "the atom (and its neighbours), its distance from the defect in Å, its initial-state shift in r²SCAN, and the change in that from the perfect film, in eV", "rows": ["Zn 48 (3 O and 1 H, was 4 O) 1.85 1.04 0.99", "O 111 (In2Ga) 2.60 0.55 0.38", "O 151 (Ga2Zn) 2.78 0.04 -0.09", "O 158 (In2GaZn) 2.79 0.34 0.17", "Ga 38 (4 O) 2.85 -0.06 -0.16", "O 97 (In2Ga2) 2.93 0.47 -0.06", "O 130 (InZn3) 2.95 0.42 0.38", "O 160 (In2Ga) 2.97 0.46 -0.11", "O 100 (InGaZn) 3.20 -0.89 -0.28", "O 95 (InGa3) 3.21 0.05 -0.29", "O 101 (InGaZn) 3.21 -0.25 0.02", "Zn 55 (5 O) 3.22 -0.20 -0.04", "In 3 (4 O) 3.33 0.21 0.12", "O 145 (In2Zn) 3.53 -0.22 0.01", "In 18 (6 O) 3.62 0.05 0.03", "Ga 30 (4 O, was 5 O) 3.66 0.22 -0.18", "O 157 (Ga3) 3.84 0.60 0.14", "Ga 43 (4 O) 3.88 0.46 0.08", "O 119 (Ga2Zn2) 3.91 -0.38 -0.09", "O 88 (InGaZn2) 3.98 0.20 0.03"]}, "initial-state_shifts_in_r²SCAN_of_the_cell's_95_O": {"mean_change_from_the_perfect_film_of_the_14_within_4_Å_eV": 0.06, "greatest_eV": {"here": 0.68, "at_the_same_sites_in_the_perfect_film": 0.68}, "number_over_+0.8_eV": {"here": 0, "at_the_same_sites_in_the_perfect_film": 0}}, "rough_addition_to_the_shifts_beside_the_defect_if_it_were_alone,_with_no_background_or_free_carriers,_as_a_point_charge_in_the_film's_calculated_static_permittivity_eV": 0.2, "mean_seconds_for_one_hole_on_16_vCPUs,_with_the_last_two_starting_from_r²SCAN's_orbitals": {"the start in PBEsol": 206, "r²SCAN": 382, "LAK": 520, "HSE06": 2346}, "run_times": ["r²SCAN ground state, with core levels and field gradients, in VASP, 2 runs (168 atoms): 502 to 970 s each on 16 vCPUs (AMD EPYC).", "single points with a core hole in r²SCAN, then LAK, then HSE06, in VASP, 2 runs (168 atoms): 2,740 to 4,170 s each on 16 vCPUs (AMD EPYC, Intel Xeon).", "LAK ground state, with core levels and field gradients, in VASP (168 atoms): 1,083 s on 16 vCPUs (AMD EPYC).", "HSE06 ground state, with core levels and field gradients, in VASP (168 atoms): 2,345 s on 16 vCPUs (Intel Xeon)."]}